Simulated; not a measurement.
{"formula": "Al2O3", "space_group": "P2_1/m", "property": "spin–orbit splittings at the band edges", "method": {"name": "r²SCAN with spin–orbit coupling", "program": "dft", "known_error": "In our tests on 11 semiconductors with no atom heavier than tellurium, r²SCAN's split-off energies were typically 5% under the measured ones (in Carrier and Wei, arXiv:cond-mat/0403409), while its gaps are usually too narrow, and its spin splittings have had only one test against measurement (Sakano et al., arXiv:1205.3005)."}, "notes": ["The bands, and so the gap, were made self-consistent with spin–orbit coupling, with no atom moved.", "The crystal has an inversion, which with time reversal keeps every level twofold, so no band's spins are split.", "Coordinates of k are in the reciprocal axes of the conventional cell.", "The remaining notes are on the crystal's structure and ground state.", "The gap in r²SCAN is typically 20 to 30% too narrow, by our tests."], "structure": {"cell": {"a": 7.397, "b": 2.862, "c": 14.862, "beta": 102.5}, "sites": [["Al", "2e", 0.0049, 0.25, 0.3342], ["Al", "2e", 0.3659, 0.25, 0.6448], ["Al", "2e", 0.4303, 0.25, 0.1788], ["Al", "2e", 0.6349, 0.25, 0.5638], ["Al", "2e", 0.6722, 0.25, 0.9961], ["Al", "2e", 0.9904, 0.25, 0.8561], ["O", "2e", 0.1767, 0.25, 0.9511], ["O", "2e", 0.3639, 0.25, 0.517], ["O", "2e", 0.4312, 0.25, 0.3564], ["O", "2e", 0.4467, 0.25, 0.7696], ["O", "2e", 0.4825, 0.25, 0.0654], ["O", "2e", 0.7608, 0.25, 0.8748], ["O", "2e", 0.7894, 0.25, 0.3583], ["O", "2e", 0.877, 0.25, 0.6228], ["O", "2e", 0.9944, 0.25, 0.2116]], "relaxed_in": "r²SCAN", "starting_structure": "a calculated one from the Alexandria database"}, "values": {"r²SCAN_gap_without_the_coupling_eV": 4.64, "r²SCAN_gap_with_the_coupling_eV": 4.64, "valence_top_at": "near k = (0.5, 0.14, −0.47)", "conduction_bottom_at": "Γ", "valence_spin_splitting_meV": 0, "valence_spin_splitting_coefficient_α_eV_Å": 0, "conduction_spin_splitting_meV": 0, "conduction_spin_splitting_coefficient_α_eV_Å": 0}, "measured": ["Measured on Al2O3 (α, R-3c): band gap 8.7 eV (single crystal).", "Measured on Al2O3 (R-3c): band gap 9.57 eV (at an unstated temperature, by vacuum ultraviolet spectroscopy).", "Measured on Al2O3 (sapphire, R-3c): band gap 9.0 eV."], "ground_state": {"method": "r²SCAN", "program": "dft", "energy_above_hull_meV_per_atom": 93, "magnetic_order": "none"}, "notes_on_the_results": {"notes": ["Without the coupling, neither edge is a threefold level that lies clear of the other bands, so no split-off energy is given.", "The remaining notes are on the crystal's structure and ground state.", "The crystal lies 93 meV per atom above another structure of this formula, a measured one (COD 2300448) in space group R-3c."]}, "run_times": {"this_property": ["r²SCAN+SOC single point with band energies (30 atoms, 30 k-points, with a search for the band edges over many further k-points): 30 s on 16 vCPUs (Intel Xeon)."]}}